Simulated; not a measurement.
{"material": "amorphous SiO₂/largely crystalline HfO₂ with an oxide layer of 50% Bi and 50% Zr", "family": "dipole layers between amorphous silica and largely crystalline hafnia", "design": {"dopant": "Bi", "codopant": "Zr", "share": 50}, "added_cations_1e14_per_cm2": {"Bi": 3.63, "Zr": 3.63}, "method": "Learned potentials made this structure. NEP89 quenched the two films, and PET-MAD relaxed them, and then, with every mass set to 25 u, melted the middle of the stack at 5000 K, held it at 3200 K for 4.5 ps, cooled it to 1400 K in 9 ps and then to 100 K, and relaxed it. r²SCAN at 500 eV (PAW, Γ point, dipole correction) then relaxed it for up to 12 steps, towards 0.12 eV/Å. Atoms tagged 0 stayed where the potentials put them, and those tagged 2 moved as one body. The undoped stacks' and crystalline oxides' values were calculated beforehand in the DFT code, with the same PAW files. A threshold shift is the vacuum step of a blank, which is the same stack with a layer of HfO₂, less this stack's.", "check_against_measurements": "This method missed its check: for six elements, differences between mean shifts were 0.32 V off, where 0.25 was allowed and predicting no change gives 0.44. That supports a large change's direction, and not its size. The other quantities are unchecked. No measured shift was compared for Bi. No measured shift was compared for Zr.", "limits": "There is no silicon channel, gate metal or fixed charge, and the layer was put at the interface by hand. The potentials have no explicit long-range electrostatics. PET-MAD's energies favour large dipoles more than r²SCAN's do, so it probably exaggerates differences between layers. The slab's free faces can set its gap. The melt's height is fixed by an assumed volume for each oxide, which the added thickness mostly repeats.", "note": "This is one small glass. Its step scatters from glass to glass by 0.6 to 1.2 V, depending on the layer, so only the mean of many is a prediction. A state's shares are as the DFT code divides it among the atoms, and another division would give other shares.", "zero_of_the_shifts": "The blank only adds HfO₂ to HfO₂, which should shift nothing, yet its vacuum step lies 0.26 ± 0.05 V from that of the stack with no layer, for an unknown cause. So the zero of these shifts is unsure by about that much, and those from the blank were mostly more negative than the measured ones.", "threshold_shift_of_all_cells_V": {"mean": -0.333, "standard_error": 0.068, "cells": 127, "mean_from_the_stack_with_no_layer": -0.069}, "r2SCAN": {"vacuum_step_hafnia_less_silica_eV": -0.458, "slab_gap_eV": 4.059, "highest_filled_state_shares": {"O": 0.95, "Si": 0.0, "Hf": 0.05, "Bi": 0.0, "Zr": 0.0}, "lowest_empty_state_shares": {"O": 0.47, "Si": 0.03, "Hf": 0.03, "Bi": 0.44, "Zr": 0.04}, "threshold_shift_V": -0.911, "largest_force_left_eV_per_angstrom": 0.091, "dopants": {"Bi": {"effective_coordination_number": 3.18, "oxygen_bond_angstrom": 2.158, "share_of_its_oxygens_on_Si": 0.73, "share_of_its_oxygens_on_Hf": 0.09}, "Zr": {"effective_coordination_number": 5.18, "oxygen_bond_angstrom": 2.081, "share_of_its_oxygens_on_Si": 0.39, "share_of_its_oxygens_on_Hf": 0.61}}, "Si_O_Si_bridges": 41, "oxygens_on_one_Si": 14, "O_O_bonds": 0}, "structure_from_the_learned_potentials": {"cell_angstrom": [10.5, 10.5, 29.0], "elements": "O O Si O O O O Si Si O O Si O O O Si O O Si Si Si O O Si O O O Si O O Si Si O O O O O Si Si O O O Si Si O O Si O O Si O O O O O O O O O Si O Si Si O O O O Si Si O O Si Hf O O O Hf Hf O O O Hf O Hf O Hf Hf O O Hf Hf O O O O Hf O O O O Hf Hf O Hf Hf O O O O O O O O O Hf Hf Hf Hf O O O O O Hf O O Hf O O O O Hf O O O Hf Hf O O O Hf O O O O O O Bi Zr Zr O Zr Zr O O Bi O O Bi O O O Bi O O O", "tags": "1000101110101100011011011111001100111011010100010001010111100101000010001122121211112122222221222112121221121122111212221221111111121222112212211111111111111111111111", "positions_angstrom": [[8.022, 1.909, 12.328], [0.514, 7.755, 7.804], [7.578, 5.099, 5.843], [5.448, 2.96, 7.197], [10.076, 0.993, 11.073], [6.96, 9.418, 5.626], [8.835, 9.854, 12.793], [7.592, 3.462, 12.303], [2.67, 0.491, 9.279], [1.35, 4.02, 5.259], [3.55, 2.669, 16.681], [0.034, 3.964, 6.243], [1.381, 1.469, 9.352], [4.236, 7.979, 11.433], [3.249, 5.728, 5.489], [6.077, 6.374, 8.097], [7.47, 6.648, 5.269], [9.756, 5.958, 9.466], [10.304, 1.623, 9.609], [3.808, 7.034, 6.253], [5.011, 2.748, 10.824], [6.168, 3.62, 11.552], [5.039, 7.69, 5.424], [3.806, 4.106, 15.976], [7.356, 4.005, 13.79], [7.832, 0.003, 10.432], [5.708, 1.381, 10.295], [1.926, 6.06, 10.969], [6.71, 7.757, 7.53], [0.316, 5.029, 7.434], [6.464, 0.143, 9.576], [2.844, 8.84, 11.624], [4.504, 6.445, 7.627], [2.979, 3.756, 7.33], [6.773, 7.73, 11.917], [2.923, 10.209, 10.697], [9.989, 3.235, 9.668], [4.164, 3.02, 8.154], [0.101, 2.496, 15.322], [8.594, 4.469, 11.484], [4.05, 3.232, 5.006], [1.904, 5.991, 9.325], [5.555, 2.891, 5.591], [8.655, 0.539, 11.731], [9.461, 0.794, 8.437], [3.743, 1.508, 8.562], [9.966, 0.881, 6.907], [5.731, 9.224, 9.801], [0.534, 10.145, 6.595], [2.902, 4.169, 5.739], [2.411, 9.718, 8.334], [5.992, 6.571, 9.72], [6.595, 4.036, 5.079], [3.802, 2.446, 11.83], [0.008, 2.388, 6.631], [4.714, 7.052, 14.624], [3.039, 5.306, 11.85], [0.605, 5.098, 11.393], [1.726, 7.661, 11.251], [0.559, 6.25, 8.445], [9.084, 4.483, 5.677], [5.71, 7.878, 10.71], [1.488, 8.949, 7.249], [4.552, 3.697, 9.565], [8.576, 0.774, 6.097], [6.12, 1.372, 5.416], [6.996, 5.216, 7.378], [7.029, 0.372, 6.352], [9.822, 4.651, 10.459], [2.605, 8.134, 6.363], [6.599, 0.377, 7.976], [6.583, 7.89, 5.905], [1.833, 5.655, 18.653], [0.58, 4.094, 18.161], [6.555, 5.597, 23.986], [1.636, 0.349, 22.18], [4.536, 3.922, 19.951], [2.747, 9.096, 22.462], [8.267, 2.09, 20.342], [9.413, 3.847, 21.981], [8.207, 7.45, 18.334], [1.636, 9.01, 17.818], [5.514, 2.152, 20.22], [9.717, 3.836, 19.728], [4.113, 2.099, 23.95], [1.86, 2.331, 18.289], [0.161, 0.345, 23.567], [4.166, 0.349, 21.986], [9.362, 2.098, 23.941], [2.75, 2.098, 22.471], [7.997, 5.596, 22.458], [9.36, 5.601, 23.937], [6.557, 9.092, 23.986], [0.543, 7.203, 18.022], [1.304, 2.097, 23.994], [5.412, 0.343, 23.571], [4.164, 3.846, 21.987], [0.738, 9.499, 16.16], [3.087, 7.485, 18.269], [6.882, 3.844, 22.179], [4.398, 7.373, 19.896], [5.41, 7.344, 23.564], [0.854, 1.579, 14.136], [5.411, 3.845, 23.572], [7.999, 2.096, 22.464], [0.307, 5.682, 20.066], [3.025, 5.774, 20.347], [1.633, 3.847, 22.18], [2.848, 0.398, 18.142], [3.057, 9.108, 20.348], [9.411, 7.345, 21.975], [6.883, 0.345, 22.176], [8.316, 5.555, 20.172], [5.384, 4.369, 15.534], [6.865, 2.061, 18.725], [0.158, 3.846, 23.569], [6.861, 9.088, 18.402], [2.747, 5.598, 22.464], [1.303, 5.599, 23.988], [9.415, 0.35, 21.979], [5.616, 5.67, 20.11], [4.161, 7.344, 21.98], [6.556, 2.093, 23.99], [4.119, 0.342, 19.93], [6.337, 1.857, 16.541], [5.846, 3.89, 18.318], [9.46, 0.338, 19.878], [2.929, 1.968, 20.303], [2.983, 3.936, 18.746], [3.657, 0.764, 14.814], [5.609, 8.997, 19.937], [0.158, 7.346, 23.561], [8.362, 9.066, 20.349], [1.63, 7.347, 22.169], [4.113, 9.094, 23.936], [7.997, 9.095, 22.456], [7.088, 5.547, 18.545], [8.291, 3.626, 18.303], [6.881, 7.346, 22.169], [1.305, 9.093, 23.986], [9.684, 7.431, 19.722], [9.362, 9.097, 23.932], [4.112, 5.599, 23.942], [8.992, 6.89, 14.03], [0.256, 9.359, 19.342], [5.782, 9.246, 16.632], [0.238, 1.942, 19.55], [9.847, 5.969, 15.689], [4.406, 7.559, 16.47], [7.352, 3.436, 15.775], [5.498, 0.465, 18.453], [4.603, 0.588, 16.519], [1.919, 10.343, 14.736], [8.083, 0.293, 18.392], [0.856, 1.882, 16.62], [8.877, 7.81, 12.202], [3.197, 9.149, 16.245], [5.684, 7.081, 18.048], [2.126, 3.357, 12.769], [3.291, 4.167, 14.347], [0.327, 4.092, 14.929], [7.931, 5.309, 16.446], [5.056, 5.388, 13.515], [3.23, 5.482, 16.659], [8.992, 2.365, 15.454], [2.372, 9.305, 13.092]]}, "structure_after_r2SCAN": {"cell_angstrom": [10.5, 10.5, 29.0], "elements": "O O Si O O O O Si Si O O Si O O O Si O O Si Si Si O O Si O O O Si O O Si Si O O O O O Si Si O O O Si Si O O Si O O Si O O O O O O O O O Si O Si Si O O O O Si Si O O Si Hf O O O Hf Hf O O O Hf O Hf O Hf Hf O O Hf Hf O O O O Hf O O O O Hf Hf O Hf Hf O O O O O O O O O Hf Hf Hf Hf O O O O O Hf O O Hf O O O O Hf O O O Hf Hf O O O Hf O O O O O O Bi Zr Zr O Zr Zr O O Bi O O Bi O O O Bi O O O", "tags": "1000101110101100011011011111001100111011010100010001010111100101000010001122121211112122222221222112121221121122111212221221111111121222112212211111111111111111111111", "positions_angstrom": [[8.05, 1.988, 12.339], [0.514, 7.755, 7.804], [7.578, 5.099, 5.843], [5.448, 2.96, 7.197], [10.086, 1.016, 11.071], [6.96, 9.418, 5.626], [8.831, 9.918, 12.794], [7.629, 3.543, 12.269], [2.684, 0.492, 9.274], [1.35, 4.02, 5.259], [3.868, 3.206, 16.597], [0.034, 3.964, 6.243], [1.386, 1.447, 9.329], [4.305, 8.012, 11.443], [3.249, 5.728, 5.489], [6.077, 6.374, 8.097], [7.47, 6.648, 5.269], [9.783, 5.969, 9.469], [10.321, 1.629, 9.606], [3.808, 7.034, 6.253], [5.046, 2.81, 10.813], [6.204, 3.688, 11.526], [5.039, 7.69, 5.424], [4.112, 4.651, 15.907], [7.448, 4.2, 13.71], [7.837, 0.06, 10.448], [5.73, 1.44, 10.264], [1.988, 6.135, 10.93], [6.71, 7.757, 7.53], [0.316, 5.029, 7.434], [6.476, 0.187, 9.582], [2.923, 8.896, 11.636], [4.504, 6.445, 7.627], [2.979, 3.756, 7.33], [6.854, 7.759, 11.87], [2.995, 10.234, 10.677], [10.051, 3.249, 9.651], [4.164, 3.02, 8.154], [0.328, 2.839, 15.306], [8.653, 4.503, 11.438], [4.05, 3.232, 5.006], [1.931, 6.06, 9.29], [5.555, 2.891, 5.591], [8.659, 0.612, 11.744], [9.461, 0.794, 8.437], [3.743, 1.508, 8.562], [9.966, 0.881, 6.907], [5.759, 9.257, 9.788], [0.534, 10.145, 6.595], [2.902, 4.169, 5.739], [2.411, 9.718, 8.334], [6.004, 6.591, 9.712], [6.595, 4.036, 5.079], [3.831, 2.508, 11.793], [0.008, 2.388, 6.631], [4.959, 7.54, 14.488], [3.161, 5.441, 11.757], [0.696, 5.134, 11.358], [1.778, 7.736, 11.258], [0.559, 6.25, 8.445], [9.084, 4.483, 5.677], [5.761, 7.913, 10.687], [1.488, 8.949, 7.249], [4.577, 3.731, 9.534], [8.576, 0.774, 6.097], [6.12, 1.372, 5.416], [6.996, 5.216, 7.378], [7.029, 0.372, 6.352], [9.901, 4.66, 10.456], [2.605, 8.134, 6.363], [6.599, 0.377, 7.976], [6.583, 7.89, 5.905], [2.207, 6.202, 18.544], [0.953, 4.641, 18.026], [6.978, 6.163, 23.852], [2.059, 0.915, 22.046], [4.934, 4.482, 19.815], [3.17, 9.662, 22.328], [8.643, 2.638, 20.206], [9.835, 4.413, 21.847], [8.57, 8.01, 18.198], [1.998, 9.535, 17.737], [5.904, 2.705, 20.09], [10.099, 4.393, 19.604], [4.535, 2.665, 23.816], [2.227, 2.875, 18.204], [0.583, 0.912, 23.433], [4.589, 0.916, 21.852], [9.784, 2.664, 23.807], [3.172, 2.665, 22.337], [8.42, 6.162, 22.324], [9.782, 6.168, 23.803], [6.979, 9.658, 23.852], [0.914, 7.755, 17.954], [1.726, 2.663, 23.86], [5.834, 0.909, 23.437], [4.586, 4.412, 21.853], [1.029, 9.929, 16.086], [3.472, 8.038, 18.136], [7.305, 4.41, 22.045], [4.798, 7.925, 19.761], [5.833, 7.91, 23.43], [0.959, 1.841, 14.125], [5.833, 4.411, 23.438], [8.421, 2.662, 22.33], [0.696, 6.216, 19.961], [3.437, 6.344, 20.211], [2.056, 4.413, 22.047], [3.234, 0.932, 18.012], [3.462, 9.657, 20.204], [9.833, 7.912, 21.841], [7.306, 0.911, 22.043], [8.715, 6.137, 20.029], [5.683, 5.004, 15.505], [7.235, 2.596, 18.611], [0.581, 4.413, 23.436], [7.223, 9.654, 18.213], [3.17, 6.164, 22.33], [1.725, 6.165, 23.854], [9.837, 0.916, 21.845], [6.026, 6.225, 19.967], [4.584, 7.91, 21.846], [6.978, 2.659, 23.856], [4.513, 0.887, 19.796], [6.571, 2.379, 16.397], [6.222, 4.434, 18.165], [9.838, 0.895, 19.75], [3.327, 2.513, 20.164], [3.356, 4.487, 18.651], [3.818, 1.298, 14.706], [6.018, 9.54, 19.778], [0.581, 7.912, 23.428], [8.766, 9.628, 20.219], [2.052, 7.913, 22.036], [4.536, 9.66, 23.802], [8.42, 9.661, 22.322], [7.473, 6.11, 18.413], [8.655, 4.187, 18.197], [7.304, 7.912, 22.035], [1.727, 9.659, 23.852], [10.05, 7.98, 19.599], [9.785, 9.663, 23.798], [4.534, 6.165, 23.808], [9.271, 6.996, 13.796], [0.645, 9.939, 19.228], [6.081, 9.789, 16.483], [0.619, 2.512, 19.469], [10.231, 6.325, 15.519], [4.751, 8.098, 16.337], [7.604, 3.934, 15.718], [5.867, 1.007, 18.308], [4.847, 1.126, 16.396], [2.172, 10.686, 14.635], [8.451, 0.845, 18.251], [1.148, 2.336, 16.6], [8.988, 7.953, 12.031], [3.511, 9.672, 16.106], [6.054, 7.612, 17.88], [2.365, 3.622, 12.872], [3.624, 4.615, 14.286], [0.617, 4.411, 14.816], [8.306, 5.821, 16.286], [5.326, 5.845, 13.426], [3.467, 6.008, 16.554], [9.226, 2.807, 15.488], [2.53, 9.426, 13.096]]}, "run_times": ["melt and quench of 2 cells with the learned potential PET-MAD, 64 runs (166 atoms): 2,964 to 5,564 s each on 4 vCPUs (AMD EPYC).", "r²SCAN relaxation, 128 runs (166 atoms): 110 to 725 s each on 16 vCPUs (AMD EPYC, Intel Xeon).", "HSE06 single point, 4 runs (166 atoms): 494 to 808 s each on 16 vCPUs (AMD EPYC, Intel Xeon)."]}